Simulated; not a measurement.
{"formula": "MgCr2Te4", "space_group": "Fd-3m", "property": "infrared spectrum", "method": {"name": "r²SCAN+rVV10, from the harmonic vibrations at Γ and the Born charges, with those charges from Berry phases, and with the electronic permittivity in HSE06", "program": "dft", "known_error": "In our tests of r²SCAN on 200 measured infrared and Raman lines of 41 crystals, half of the frequencies were within 1.6% and nine in ten within 7%, soft ones worst, but no intensity was compared with a measurement; none of those tests was on a magnet."}, "notes": ["By symmetry, the optical modes are A1g + Eg + 3T2g, seen in Raman spectra alone; 4T1u, seen in infrared spectra alone; and 2A2u + 2Eu + T1g + 2T2u, seen in neither.", "Only a few kinds of bond are examined in naming a mode's motion, so it may also stretch others.", "The lines are at their harmonic, transverse frequencies. Stability away from Γ wasn't calculated. Intensities are areas, averaged over directions and for a mole of the formula as it's written. A relative one has the largest as 100, and is null where symmetry forbids the line. Only the main shares of the kinetic energy are given.", "The remaining notes are on the crystal's structure and ground state.", "Without a U, the gap in r²SCAN+rVV10 of a compound with moments on an open d shell can be several times too narrow.", "With spin–orbit coupling a gap in r²SCAN+rVV10 is usually too narrow, so it needn't be nearer the real one than the gap without.", "r²SCAN+rVV10 can choose the wrong magnetic order, or give one to a crystal that really has none."], "caution": "Some of these results are doubtful; see the notes after them.", "values": {"infrared_active_lines": 4, "strongest_line_cm-1": 253, "its_intensity_km_per_mol": 810, "total_intensity_km_per_mol": 1002, "highest_polar_longitudinal_frequency_cm-1": 268, "lines": [{"frequency_cm-1": 64, "symmetry": "T2u", "relative_intensity": null, "raman_active": false, "kinetic_energy": "Te 83%, Cr 17%"}, {"frequency_cm-1": 79, "symmetry": "T1u", "relative_intensity": 2, "raman_active": false, "kinetic_energy": "Te 80%"}, {"frequency_cm-1": 94, "symmetry": "T2g", "relative_intensity": null, "raman_active": true, "kinetic_energy": "Te 87%"}, {"frequency_cm-1": 98, "symmetry": "T1g", "relative_intensity": null, "raman_active": false, "kinetic_energy": "Te 100%"}, {"frequency_cm-1": 106, "symmetry": "Eu", "relative_intensity": null, "raman_active": false, "kinetic_energy": "Te 88%"}, {"frequency_cm-1": 106, "symmetry": "Eg", "relative_intensity": null, "raman_active": true, "kinetic_energy": "Te 100%"}, {"frequency_cm-1": 125, "symmetry": "T2g", "relative_intensity": null, "raman_active": true, "kinetic_energy": "Te 98%"}, {"frequency_cm-1": 147, "symmetry": "A2u", "relative_intensity": null, "raman_active": false, "kinetic_energy": "Te 96%"}, {"frequency_cm-1": 164, "symmetry": "A1g", "relative_intensity": null, "raman_active": true, "kinetic_energy": "Te 100%"}, {"frequency_cm-1": 212, "symmetry": "Eu", "relative_intensity": null, "raman_active": false, "kinetic_energy": "Cr 88%", "motion": "stretches Cr–Te"}, {"frequency_cm-1": 215, "symmetry": "T2u", "relative_intensity": null, "raman_active": false, "kinetic_energy": "Cr 83%, Te 17%", "motion": "stretches Cr–Te"}, {"frequency_cm-1": 224, "symmetry": "T1u", "relative_intensity": 22, "raman_active": false, "kinetic_energy": "Cr 76%", "motion": "stretches Cr–Te"}, {"frequency_cm-1": 245, "symmetry": "T1u", "relative_intensity": 0, "raman_active": false, "kinetic_energy": "Cr 87%", "motion": "stretches Cr–Te"}, {"frequency_cm-1": 253, "symmetry": "T1u", "relative_intensity": 100, "raman_active": false, "kinetic_energy": "Mg 77%", "motion": "stretches Mg–Te"}, {"frequency_cm-1": 254, "symmetry": "A2u", "relative_intensity": null, "raman_active": false, "kinetic_energy": "Cr 96%", "motion": "stretches Cr–Te"}, {"frequency_cm-1": 263, "symmetry": "T2g", "relative_intensity": null, "raman_active": true, "kinetic_energy": "Mg 85%, Te 15%", "motion": "stretches Mg–Te"}]}, "structure": {"origin_choice": 2, "cell": {"a": 11.572}, "sites": [["Mg", "8a", 0.125, 0.125, 0.125], ["Cr", "16d", 0.5, 0.5, 0.5], ["Te", "32e", 0.2626, 0.2626, 0.2626]], "relaxed_in": "r²SCAN+rVV10", "starting_structure": "a calculated one, made by putting other elements into a structure from the Materials Project or the Crystallography Open Database and relaxing it with the learned potential PET-OMat"}, "ground_state": {"method": "r²SCAN+rVV10", "program": "dft", "energy_above_hull_meV_per_atom": 16, "magnetic_order": "ferromagnetic"}, "notes_on_the_results": {"notes": ["The DFT code puts the error of ε∞ from its k-points at 0.13, or 1.3% of its mean, which is within the 5% that we allow. In our tests HSE06's electronic permittivity was 5% below the measured one in MnO, and 7 to 25% below PBEsol+U's in four oxides.", "The Born charges, as means over directions and each element's atoms, are 2.02 for Mg, 1.50 for Cr and −1.25 for Te. A line's dipole needn't follow from the mean Born charges, since their principal values run from 0.78 to 2.94 for Cr. A flat surface's strongest phonon polariton, at which the permittivity is −1, lies at 266 cm⁻¹.", "Spin–orbit coupling more than halves the gap in r²SCAN+rVV10, so these values, which leave it out, may be far off."]}, "run_times": {"this_property": ["r²SCAN+rVV10 finite-difference Γ-point phonons with their ground state (14 atoms, 4×4×4 k-mesh, spin-polarised): 64 s on 16 vCPUs (AMD EPYC).", "r²SCAN+rVV10 single point with Berry-phase polarisation (14 atoms, 5×5×5 k-mesh, spin-polarised): 41 s on 4 vCPUs (Intel Xeon).", "r²SCAN+rVV10 single point with Berry-phase polarisation, 4 runs (14 atoms, 5×5×5 k-mesh, spin-polarised): 46 to 74 s each on 16 vCPUs (Intel Xeon), summing to 3.9 min.", "HSE06 single point (14 atoms, 3×3×3 k-mesh, spin-polarised): 33 s on 16 vCPUs (Intel Xeon).", "HSE06 DFPT permittivity and Born charges with their ground state (14 atoms, 3×3×3 k-mesh, 6×6×6 k-mesh for the field's response in a reduced basis, 2×2×2 k-mesh for the exact exchange in that response, spin-polarised): 38 min on 32 vCPUs (Intel Xeon).", "Together these used 22 vCPU-hours."]}}